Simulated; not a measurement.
{"formula": "Ce4ThO9", "space_group": "I-4", "property": "relaxed structure and formation energy", "method": {"name": "r²SCAN+U (U = 1 eV on Ce)", "program": "dft", "known_error": "On oxides and halides of Ce and uranium in our tests, it missed measured formation enthalpies by 0.04 eV per atom on average."}, "notes": ["A learned potential took the relaxation's first steps, and DFT finished it. No distortion of lower symmetry was looked for, except any that an order of spins or orbitals brings, so the crystal may be unstable against one.", "The values with spin–orbit coupling rest on a further run, with no atom moved and the spins started along c. All the others leave it out.", "The hull is built from a list of measured and predicted phases of these elements, in the same method. Most of those were relaxed by a learned potential and then loosely by DFT, which in a few left the potential's cell as it was.", "The energies of the metals with a U, and of O₂, F₂ and Cl₂, each have a shift that is fitted to measured formation enthalpies.", "The states at the Fermi level are averaged over about 0.1 eV.", "A label such as O1 counts that element's sites, in the structure's order.", "The formation energy is relative to Ce's fitted energy, fcc Th and O₂'s fitted energy.", "Our list of phases has no other structure of this formula, so none was compared.", "The relaxed crystal is itself among the listed phases, one from the Materials Project.", "Thorium has no stable isotope, so this crystal is radioactive.", "The electrons with a U may settle in several states, and this is the lowest that a search found in this cell. The moment on Ce is the spin alone, without the orbital moment, which opposes the spin and is usually larger.", "The formation energy isn't corrected for spin–orbit coupling.", "r²SCAN+U can choose the wrong magnetic order, or give one to a crystal that really has none."], "caution": "Some of these results are doubtful; see the notes after them.", "values": {"formation_energy_eV_per_atom": -3.89, "energy_above_hull_meV_per_atom": 26, "band_gap_eV": 0.0, "states_at_fermi_level_per_eV_per_atom": 1.33, "unenhanced_sommerfeld_coefficient_mJ_per_K2_per_mol_of_atoms": 3.12, "density_g_per_cm3": 7.29, "volume_Å3_per_atom": 15.24, "magnetic_order": "ferromagnetic", "kind_of_order_is_decided_in_this_method": false, "net_moment_μB_per_formula_unit": 2.0, "band_gap_with_spin_orbit_eV": 0.0, "states_at_fermi_level_with_spin_orbit_per_eV_per_atom": 1.33, "dimensions_of_bonding": 3, "is_polar": false, "nearest_neighbours_Å": {"Ce–O": 2.31, "Th–O": 2.33}, "neighbours": {"Ce": "7 O at 2.31 to 2.43 Å", "Th": "8 O (4 at 2.33 and 4 at 2.56 Å) [ThO₈ cube]", "O1": "4 Ce at 2.43 Å", "O2": "3 Ce (1 at 2.31, 1 at 2.40 and 1 at 2.41 Å) and 1 Th at 2.33 Å", "O3": "3 Ce (1 at 2.32, 1 at 2.36 and 1 at 2.43 Å) and 1 Th at 2.56 Å"}, "shortest_distances_of_other_pairs_Å": {"Ce–Ce": 3.78, "Ce–Th": 3.79}, "lowest_mixture_of_other_formulas": [{"formula": "Ce7O12", "space_group": "R-3", "share_of_atoms": 0.509, "formation_energy_eV_per_atom": -3.819, "structure_is_from": "the Materials Project"}, {"formula": "Ce11O20", "space_group": "P-1", "share_of_atoms": 0.277, "formation_energy_eV_per_atom": -3.804, "structure_is_from": "the Materials Project"}, {"formula": "ThO2", "space_group": "Fm-3m", "share_of_atoms": 0.214, "formation_energy_eV_per_atom": -4.293, "structure_is_from": "the Materials Project"}], "energy_above_that_mixture_meV_per_atom": 26}, "structure": {"cell": {"a": 8.731, "c": 5.597}, "sites": [["Ce", "8g", 0.1101, 0.2886, 0.475], ["Th", "2a", 0, 0, 0], ["O", "2c", 0, 0.5, 0.25], ["O", "8g", 0.0904, 0.8097, 0.2549], ["O", "8g", 0.0947, 0.7724, 0.7531]], "relaxed_in": "r²SCAN+U (U = 1 eV on Ce)", "before_relaxation": {"source": "a calculated one from the Alexandria database", "space_group": "I-4", "cell": {"a": 8.749, "c": 5.605}, "sites": [["Ce", "8g", 0.11, 0.2889, 0.4755], ["Th", "2a", 0, 0, 0], ["O", "2c", 0, 0.5, 0.25], ["O", "8g", 0.0908, 0.8091, 0.2554], ["O", "8g", 0.0951, 0.7735, 0.7537]]}}, "notes_on_the_results": {"notes": ["One compound that might be among its lowest competing phases, Ce₁₆O₂₇ (from the Materials Project, space group P1, with 86 atoms in its primitive cell), went uncalculated, so the energy above the hull may be too low.", "Through its 7 O, Ce shares edges with 6 Ce and 3 Th, and corners with 3 Ce. Through its 8 O, Th shares edges with 12 Ce.", "The magnetic order is undecided, since the lowest states are too close to rank with confidence.", "Occupations of the f shells' natural orbitals, out of 1 for each spin, with U = 1 eV on Ce: Ce, majority 0.50, 0.09, 0.05, 0.04, 0.03, 0.02 × 2 and minority 0.07, 0.04, 0.03 × 2, 0.02 × 2, 0.01.", "Any gap is under 0.05 eV. Its Fermi level lies about 0.1 eV above a gap of about 2.2 eV, with 2 electrons between them for every 14 atoms, and less than 0.1 eV below a gap of about 0.9 eV, with 2 holes between them for every 14 atoms.", "The crystal comes out as a metal with its U, which suits insulators: a U favours moments, and an order of charges or orbitals that would open a gap can be missed."]}, "run_times": {"relaxation_and_ground_state": ["The learned potential PET-MAD, first guess at the structure, which DFT may not use (14 atoms): 11 s on 4 vCPUs (AMD EPYC).", "r²SCAN+U single point, 6 runs (14 atoms): from 13 s (96 k-points, light settings) to 82 s (96 k-points, spin-polarised, light settings) on 4 vCPUs, summing to 3.5 min.", "r²SCAN+U single point, 11 runs (spin-polarised): from 18 s (28 atoms, 48 k-points, light settings) to 4.1 min (28 atoms, 96 k-points, light settings) on 16 vCPUs, summing to 15 min.", "r²SCAN+U single point (28 atoms, 192 k-points, spin-polarised): 18 min on 32 vCPUs (AMD EPYC).", "r²SCAN+U search for the lowest filling of the orbitals, 2 runs (14 atoms, 3×3×3 k-mesh, spin-polarised, light settings): 21 to 34 s each on 4 vCPUs (AMD EPYC).", "r²SCAN+U relaxation (14 atoms, 180 k-points, spin-polarised, 7 steps): 2.6 min on 16 vCPUs (AMD EPYC).", "r²SCAN+U single point, with its SCF unconverged (28 atoms, 192 k-points, spin-polarised): 14 min on 16 vCPUs (Intel Xeon).", "r²SCAN+U single point with band energies, 2 runs (14 atoms, 384 k-points, spin-polarised): 57 s (bands at 28 k-points) and 2.2 min (bands at 191 k-points) on 16 vCPUs.", "r²SCAN+U single point with density of states (14 atoms, 6×6×6 k-mesh, 12×12×12 k-mesh for the density of states, spin-polarised): 49 s on 16 vCPUs (AMD EPYC).", "r²SCAN+U+SOC single point with density of states (14 atoms, 6×6×6 k-mesh, 12×12×12 k-mesh for the density of states): 9.4 min on 32 vCPUs (AMD EPYC).", "Together these used 24 vCPU-hours."]}}